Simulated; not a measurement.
{"formula": "Na2Ni(SeO4)2·2H2O", "space_group": "P-1", "property": "surface energy and band edges", "of": {"face": "(0 1 -2)", "termination": "H, with H at 0.30 Å, 2 O at 0.52 Å and Na at 1.80 Å beneath it as cut"}, "method": {"name": "r²SCAN+U (U = 2.4 eV on Ni) on a slab, with HSE06 for the band edges that are marked so", "program": "dft", "known_error": "Magnets with a gap are untested, and on ten faces of other crystals ionisation energies were on average 0.8 eV too low in r²SCAN and 0.4 eV off in HSE06, and up to 1.7 and 1.1 too low. No slab in those tests had a U."}, "notes": ["The slab was started in the crystal's magnetic order, and no other was tried at the face.", "The band edges are the crystal's own, and leave out the face's states in the gap.", "The moments are sizes, for each element's outermost atoms, however deep those lie. Each is within a sphere whose radius is about 0.4 of its atom's shortest bond, so a change in that bond at the face changes the value by that alone.", "The cut isn't flat, but goes round some atoms.", "The cut breaks 16.9 Na–O (2.35 to 2.81 Å) bonds per nm², besides 6.8 H···O (1.71 to 1.72 Å) hydrogen bonds, for the two new faces together.", "With a U, the d or f electrons at a face may have several states, and no other was sought.", "The slab is bare and stoichiometric. A learned potential (PET-OMat) chose its cut and starting positions, from which r²SCAN+U relaxed it, with its middle held. A reconstruction may have been missed.", "The remaining notes are on the crystal's structure and ground state.", "In our tests on oxides of divalent Mn or Ni, the gap in r²SCAN with a U was mostly too narrow, by up to 1.8 eV.", "r²SCAN+U can choose the wrong magnetic order, or give one to a crystal that really has none."], "caution": "Some of these results are doubtful; see the notes after them.", "values": {"surface_energy_J_per_m2": 0.29, "ionisation_energy_eV": 7.21, "electron_affinity_eV": 3.11, "ionisation_energy_hse06_eV": 8.01, "electron_affinity_hse06_eV": 2.7, "gap_at_face_eV": 3.89, "filled_surface_states_above_valence_top_eV": 0.21, "tensile_surface_stress_averaged_over_directions_N_per_m": 0.4, "outer_atoms_move_out_from_slab_middle_A": {"H": -0.19}, "moment_within_spheres_of_topmost_atoms_μB": {"Ni": 1.72}, "their_moment_within_spheres_in_the_crystal_μB": {"Ni": 1.72}}, "structure": {"cell": {"a": 5.49, "b": 5.918, "c": 7.148, "alpha": 108.65, "beta": 98.62, "gamma": 107.43}, "sites": [["Na", "2i", 0.3408, 0.7164, 0.2499], ["Ni", "1a", 0, 0, 0], ["H", "2i", 0.0835, 0.1523, 0.7053], ["H", "2i", 0.1385, 0.1245, 0.3886], ["Se", "2i", 0.3313, 0.669, 0.761], ["O", "2i", 0.0704, 0.9602, 0.2699], ["O", "2i", 0.0819, 0.6661, 0.8685], ["O", "2i", 0.2849, 0.367, 0.6285], ["O", "2i", 0.3504, 0.834, 0.617], ["O", "2i", 0.3956, 0.226, 0.0494]], "relaxed_in": "r²SCAN+U (U = 2.4 eV on Ni)", "starting_structure": "a measured one from the Crystallography Open Database", "slab": {"atoms": 190, "thickness_A": 17.1, "surface_cell": {"a": 10.79, "b": 10.98, "gamma": 85.4}}}, "ground_state": {"method": "r²SCAN+U", "program": "dft", "energy_above_hull_meV_per_atom": 0, "magnetic_order": "antiferromagnetic"}, "notes_on_the_results": {"notes": ["Relaxing moves H atoms by up to 1.0 Å, so the values are of a face that has rearranged, and may no longer end as it was cut."]}, "run_times": {"this_property": ["The learned potential PET-OMat, first guess at the structure, which DFT may not use (38 atoms): 11 s on 4 vCPUs (Intel Xeon).", "The learned potential PET-OMat, screening and relaxations of candidate slabs, 5 runs: from 9 s (at most 96 atoms) to 21 min (at most 200 atoms, 10 faces) on 16 vCPUs, summing to 35 min.", "r²SCAN+U relaxation in a fixed cell, 6 runs (spin-polarised, cell with vacuum): from 66 s (76 atoms, 6 k-points, 7 steps) to 3.9 min (190 atoms, 4 k-points, 7 steps) on 16 vCPUs, summing to 12 min.", "r²SCAN+U single point, 12 runs (spin-polarised): from 11 s (38 atoms, 30 k-points) to 1.9 min (190 atoms, 4 k-points, cell with vacuum) on 16 vCPUs (AMD EPYC), summing to 9.1 min.", "r²SCAN+U single point with band energies, 5 runs (spin-polarised): from 7 s (38 atoms, 18 k-points, bands at 1 k-point) to 5.7 min (190 atoms, 4 k-points, bands at 14 k-points, cell with vacuum) on 16 vCPUs (AMD EPYC), summing to 11 min.", "HSE06 single point with band energies (38 atoms, 18 k-points, bands at 1 k-point, spin-polarised): 42 s on 16 vCPUs (AMD EPYC).", "HSE06 single point, 3 runs (spin-polarised, cell with vacuum): from 3.2 min (76 atoms, 4 k-points) to 9.2 min (114 atoms, 4 k-points) on 16 vCPUs (AMD EPYC), summing to 17 min.", "Together these used 23 vCPU-hours.", "These runs were for 3 cuts of its faces together."]}}